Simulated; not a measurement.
{"property": "capture of carriers at a defect's level", "host": "silicon", "formula": "Si", "space_group": "Fd-3m", "defect": "an interstitial F next to an interstitial O", "symbol": "F_i–O_i", "level": "(+1/0)", "series": ["Capture at the levels of F_i–O_i in silicon", "Capture at the (+1/0) level of F_i in silicon, alone and with a neighbouring defect", "Capture at the (+1/0) level of O_i in silicon, alone and with a neighbouring defect"], "method": "Every value is calculated by DFT, and not measured, in our plane-wave PAW DFT code. Each is under its method's name: the screened hybrid HSE06; DD-r²SCAN, which is r²SCAN with a share of 1/ε∞ = 0.089 of unscreened exact exchange; the middle-range hybrid HISS; or plain r²SCAN, whose gap is too narrow. The cell has 216 sites, on r²SCAN's lattice, with a shifted 2×2×2 k-mesh and smooth cutoffs centred on 510 eV (HSE06 and HISS) and 570 eV (DD-r²SCAN and r²SCAN). Each charge's start came from a search of many sites, shapes and spins in r²SCAN and HSE06, on an earlier build. HSE06 relaxed those starts. To find two states that a downhill path joins, one charge's structure is then given the other charge and relaxed. Each method relaxed both states at those spins, and followed each along the line through the minima, with closed shells kept unpolarised. Lower electronic states were searched for at both minima's structures, and not at the other points. The points take a looser SCF tolerance than the default, which moved a test's energy by under 0.2 meV. Where the carrier leaves its orbital on the defect, the difference of the two curves is extended as a straight line. Levels have Kumagai and Oba's correction (Phys. Rev. B 89, 195205), and count from that method's own band edges. Cross-sections follow Alkauskas, Yan and Van de Walle (Phys. Rev. B 90, 075202), on each method's anharmonic curves. All take HSE06's electron–phonon coupling with the bands within 26 meV of the edge, uncorrected for the cell's charge, and a point charge's Sommerfeld factor at HSE06's harmonic mean mass. That analysis is by our own code. There is no spin–orbit coupling, dispersion term, vibrational entropy or narrowing of the gap by vibrations.", "lab_check": {"result": "This kind missed most of the marks that were set before it was compared with measurements. Only its levels passed. The figures are HSE06's, mostly for Si, Ge and GaN, and no gate oxide or silicon nitride was checked.", "levels": "Passed in HSE06 and DD-r²SCAN, and missed in the other two. 55 of 57 were found, and missed by 0.13 eV on average (10% of the gap), and by up to 0.67. DD-r²SCAN's missed by 0.13, HISS's by 0.18 and r²SCAN's by 0.28. Differences within a host missed by 0.14 eV, which is 90% of their mean size, though those over 0.2 eV had the right sign in 93% of pairs. The only three in oxides (Ga₂O₃ and ZnO) were all about 0.4 eV too shallow (34 to 71% of their depth). HSE06's gaps of GaN and AlN are 8% too narrow, and the other hybrids' 5 to 16% too wide. Oxides' gaps may be further off.", "relaxation_energies": "Missed. 20 were too large by 0.17 eV on average (53% of the measured mean), as an offset and not a factor, and the other hybrids' were larger still. In GaN about 0.07 eV of that comes from how the measured ones are defined. Changes within a host were good to 28%, and those over 0.1 eV had the right sign in 96% of pairs. Ten phonon energies were 37% too low, largely as they leave out the ions beyond the cell.", "light": "Missed. All 16 energies were too low, by 0.45 eV on average (17%; DD-r²SCAN's missed by 12% and HISS's by 11%) and by up to 1.3 in ZnO, though changes over 0.2 eV within a host all had the right sign. Ten widths in GaN were within 11% on average, but their order was unreliable.", "cross_sections": "Missed badly. 30 of 44 got a value. The 16 that release under three times their relaxation energy were off by a median factor of 10, and by up to 10⁵. The other 14 were off by a median factor of about 6,000, and by up to 10¹⁰ or more, nearly all too low, as were all 7 at attractive centres.", "barriers": "Missed. The cross-sections' own had a value for only 11, which missed by 0.02 eV on average, or as much as their size. Of the 16 classical barriers on the curves, 8 were under 0.1 eV, and the rest were 0.12 to 2.3 eV. So a high barrier or a small cross-section here doesn't show that the real capture is slow."}, "known_error": "A random sample, of 69 levels of 25 defects, was repeated in HSE06 in a cell about twice as large, at one k-point. In gaps over 2 eV the levels moved by 0.3% of the gap on average, the relaxation energies by 1.5% of their mean and the barriers by 5% of theirs. In narrower gaps those were 1.3%, 7% and 27%, the last mostly in a few cases. Cross-sections typically moved under twofold, but at worst by over 10⁵ (in Ge). By the later, fuller set of those repeats, about one in nine distances between the minima, and one in seven Huang–Rhys factors, moved by 10% or more. Searching 26 crossings in all coordinates changed their barriers by about 20% of their mean, and lowered 5 by over 0.1 eV. In a small cell, VASP's HSE06 repeated 172 sums of the two relaxation energies to 0.3% of their mean in the wider gaps, and to 0.5% in the narrower. In one more it ended in another electronic state, and was 55% higher. A barrier that rests on an extended curve is rough. Searching 61 defects again, with three times the random moves, found a lower state at 7 of their 183 stable charges (4%).", "definitions": "Q is the mass-weighted distance along the straight line from the higher charge's minimum (x = 0) to the lower's (x = 1). A charge's relaxation energy is its energy at the other's structure above its own minimum. Its phonon energy is from the cell's curvature along Q about that minimum, and its Huang–Rhys factor counts the phonons in its relaxation. A barrier on the curves is the least classical energy at which the two states meet, with the carrier at its band's edge. Tunnelling or a crossing off the line can make a real activation energy far lower, and a repulsive centre's field adds to it. Marcus's is (released − λ)²/4λ, for the mean relaxation energy λ, where the two are within twofold. A capture is inverted if it releases more than the final charge's relaxation energy. Light's energies are vertical ones, between the level and that band's edge. They're given where they lie in the gap and both charges keep the carrier on the defect, and don't show that it glows. A width is at half height, for a Gaussian. It takes one vibration along the line for all those in the cell, and so is narrower than they would give wherever soft and stiff ones both take part. A cross-section is for direct capture by many phonons alone, into one final structure, and is the coefficient over √(3kT/m), with the density-of-states mass. It leaves out capture through excited or hydrogen-like states, other vibrations, Auger capture and light, so a real one can be far larger. The carrier is taken to be in its band, though many oxides trap holes by themselves. A host's atom between the sites, with an empty site beside it, has sometimes just swung aside by about 1 Å, with its bonds whole. A small v is a vacancy.", "notes_with_values_in_HSE06_unless_they_name_another_method": ["Some of these results are doubtful; see the notes after them."], "band_gap_eV": {"HSE06": 1.14, "DD-r²SCAN": 1.15, "HISS": 1.42, "r²SCAN": 0.77}, "level_above_valence_band_eV": {"HSE06": 1.06, "DD-r²SCAN": 0.99, "HISS": 1.33, "r²SCAN": 0.75}, "distance_between_the_minima_u½Å": {"HSE06": 2.87, "DD-r²SCAN": 2.92, "HISS": 2.88, "r²SCAN": 2.8}, "longest_move_of_an_atom_Å": {"HSE06": 0.44, "DD-r²SCAN": 0.44, "HISS": 0.43, "r²SCAN": 0.43}, "states": [{"charge": 1, "net_spin_μB": 0, "structure_in_HSE06": "One O lies between the sites, with 2 Si at 1.60 to 1.65 Å. One F lies between the sites, with 2 Si at 1.71 to 1.81 Å. Those two atoms are 2.39 Å apart. Of the host's other atoms, these have drawn apart: Si–Si from 2.36 to 3.30 Å.", "relaxation_energy_eV": {"HSE06": 0.54, "DD-r²SCAN": 0.55, "HISS": 0.62, "r²SCAN": 0.49}, "phonon_energy_meV": {"HSE06": 40, "DD-r²SCAN": 41, "HISS": 43, "r²SCAN": 39}, "Huang_Rhys_factor": {"HSE06": 14.0, "DD-r²SCAN": 13.0, "HISS": 15.0, "r²SCAN": 12.0}}, {"charge": 0, "net_spin_μB": 1, "structure_in_HSE06": "One O lies between the sites, with 2 Si at 1.61 to 1.65 Å. One F lies between the sites, with 1 Si at 1.62 Å. Those two atoms are 2.49 Å apart. Of the host's other atoms, these have drawn apart: Si–Si from 2.36 to 3.65 Å.", "relaxation_is_a_rough_one_from_an_extended_curve_in": "HSE06, DD-r²SCAN, HISS and r²SCAN", "relaxation_energy_eV": {"HSE06": 0.27, "DD-r²SCAN": 0.29, "HISS": 0.32, "r²SCAN": 0.2}, "phonon_energy_meV": {"HSE06": 20, "DD-r²SCAN": 21, "HISS": 22, "r²SCAN": 20}, "Huang_Rhys_factor": {"HSE06": 13.0, "DD-r²SCAN": 14.0, "HISS": 15.0, "r²SCAN": 10.0}}], "electron_capture": {"reaction": "F_i–O_i(+1) + e⁻ → F_i–O_i(0)", "centre": "attractive", "energy_released_eV": {"HSE06": 0.08, "DD-r²SCAN": 0.16, "HISS": 0.09, "r²SCAN": 0.02}, "barrier_rests_on_an_extended_curve_in": "HSE06, DD-r²SCAN, HISS and r²SCAN", "barrier_on_the_curves_eV": {"HSE06": 0.06, "DD-r²SCAN": 0.03, "HISS": 0.08, "r²SCAN": 0.07}, "Marcus's_barrier_eV": {"DD-r²SCAN": 0.04, "HISS": 0.08}, "absorbed_light_that_frees_the_carrier_eV": {"HSE06": 0.62, "DD-r²SCAN": 0.71, "HISS": 0.71, "r²SCAN": 0.51}, "doubts_on_the_cross_section": "A value over 1.3e-13 cm² passes what s-wave scattering allows at 300 K, so it only shows that the capture is very fast.", "direct_multiphonon_cross_section_at_300_K_cm²": {"HSE06": 6.9e-14, "DD-r²SCAN": 2.7e-13, "HISS": 3.3e-14, "r²SCAN": 4.5e-14}, "its_range_among_the_hybrids_in_decades": 0.9, "in_HSE06": {"coupling_eV_per_u½Å": 0.044, "coupling_taken_at": "F_i–O_i(0)", "Sommerfeld_factor_at_300_K": 7.4, "coefficient_at_300_K_cm³_per_s": 1.4e-06, "cross_section_cm²": {"150 K": 2.9e-14, "450 K": 7.8e-14}, "its_activation_energy_near_300_K_eV": 0.02}}, "hole_capture": {"reaction": "F_i–O_i(0) + h⁺ → F_i–O_i(+1)", "centre": "neutral", "energy_released_eV": {"HSE06": 1.06, "DD-r²SCAN": 0.99, "HISS": 1.33, "r²SCAN": 0.75}, "barrier_on_the_curves_eV": {"HSE06": 0.41, "DD-r²SCAN": 0.28, "HISS": 0.84, "r²SCAN": 0.08}, "Marcus's_barrier_eV": {"DD-r²SCAN": 0.19, "HISS": 0.39}, "emitted_light_eV": {"HSE06": 0.52, "DD-r²SCAN": 0.44, "HISS": 0.71, "r²SCAN": 0.26}, "its_width_at_0_K_eV": {"HSE06": 0.2, "DD-r²SCAN": 0.2, "HISS": 0.22, "r²SCAN": 0.19}, "direct_multiphonon_cross_section_at_300_K_cm²": {"HSE06": 3.4e-19, "DD-r²SCAN": 4.4e-18, "HISS": 3.9e-22, "r²SCAN": 2.7e-16}, "its_range_among_the_hybrids_in_decades": 4.1, "in_HSE06": {"coupling_eV_per_u½Å": 0.02, "coupling_taken_at": "F_i–O_i(0)", "Sommerfeld_factor_at_300_K": 1.0, "coefficient_at_300_K_cm³_per_s": 5.3e-12, "cross_section_cm²": {"150 K": 1.1e-20, "450 K": 3e-18}, "its_activation_energy_near_300_K_eV": 0.14}}, "agreement_between_methods": {"the_level_lies": {"in the gap's upper half": "HSE06, DD-r²SCAN, HISS and r²SCAN"}, "the_lower_barrier_on_the_curves_is": {"the electron's": "HSE06, DD-r²SCAN and HISS", "neither, within 0.05 eV or both too high": "r²SCAN"}, "the_electron's_capture_is": {"not inverted": "HSE06, DD-r²SCAN, HISS and r²SCAN"}, "the_hole's_capture_is": {"inverted": "HSE06, DD-r²SCAN, HISS and r²SCAN"}, "range_of_λ_among_the_hybrids_as_percent_of_its_mean": 16}, "atoms_in_HSE06": {"orbital_that_takes_the_carrier": "By Löwdin's projections at x = 0.5 and one k-point, which can make like atoms differ, it has 34% on Si3 (mostly p), and 15% on the half of the atoms that is furthest from the defect.", "bonds_and_near_distances_that_change_most_Å_from_+1_to_0": ["Si3–F1 1.814 → 2.422", "Si1–F1 1.713 → 1.619", "Si9–Si3 2.336 → 2.306", "Si10–Si3 2.336 → 2.306", "Si10–Si12 2.366 → 2.351", "Si11–Si9 2.366 → 2.351"], "columns": "atom | place at x = 0, in Å from the defect's middle | move to x = 1, in Å | moments at x = 0 and 1, in μB", "nearest_atoms": ["O1 | 0.78 -0.78 -0.46 | -0.07 0.07 -0.01 | 0.00 0.01", "F1 | -0.78 0.78 0.46 | -0.06 0.06 0.25 | 0.00 0.03", "Si1 | 0.36 -0.37 1.03 | -0.08 0.08 -0.01 | 0.00 0.01", "Si2 | 1.84 -1.84 -1.15 | -0.06 0.06 0.03 | 0.00 0.00", "Si3 | -1.41 1.41 -1.11 | -0.21 0.21 -0.32 | 0.00 0.35", "Si4 | -2.65 2.64 0.45 | 0.05 -0.05 0.01 | 0.00 0.04", "Si5 | 1.80 1.12 2.04 | 0.01 -0.02 0.00 | 0.00 0.00", "Si6 | -1.12 -1.81 2.04 | 0.02 -0.01 0.00 | 0.00 0.00", "Si7 | 3.14 -0.33 -2.36 | -0.01 0.01 0.01 | 0.00 0.00", "Si8 | 0.33 -3.14 -2.36 | -0.01 0.01 0.01 | 0.00 0.00", "Si9 | 0.33 2.45 -2.28 | 0.02 0.01 -0.02 | 0.00 0.04", "Si10 | -2.45 -0.33 -2.28 | -0.01 -0.02 -0.02 | 0.00 0.04", "Si11 | -1.08 3.80 -3.62 | 0.02 0.00 -0.01 | 0.00 0.04", "Si12 | -3.80 1.07 -3.62 | 0.00 -0.02 -0.01 | 0.00 0.04"]}, "curves_in_HSE06": {"columns": "x | Q in u½Å | the cell's energy in eV above its own minimum, of F_i–O_i(+1) | of F_i–O_i(0). Brackets mark a point that the curve leaves out, as one charge's electrons are changing their state there or before it, and a dash one that wasn't obtained.", "points": ["-0.76 | -2.17 | 2.695 | (2.822)", "-0.62 | -1.79 | 1.467 | (1.601)", "-0.46 | -1.32 | 0.615 | (0.753)", "-0.40 | -1.13 | 0.407 | (0.546)", "0.00 | 0.00 | 0.000 | (0.115)", "0.25 | 0.72 | 0.066 | (0.104)", "0.50 | 1.43 | 0.200 | 0.071", "0.75 | 2.15 | 0.358 | 0.022", "1.00 | 2.87 | 0.537 | 0.000", "1.66 | 4.75 | 1.181 | 0.222", "2.06 | 5.91 | 1.741 | 0.615", "2.56 | 7.35 | 2.621 | 1.394", "3.12 | 8.94 | (3.779) | 2.563"]}, "host_crystal": {"primitive_cell_Å": ["0.0000 2.7221 -2.7221", "-2.7221 -2.7221 0.0000", "0.0000 2.7221 2.7221"], "supercell_matrix": [[-3, -6, -3], [-3, 0, 3], [-3, 0, -3]], "nearest_image_Å": 16.3, "means_over_directions_in_HSE06": {"optical_permittivity": 11.22, "static_permittivity": 11.2}, "masses_of_one_band_and_valley_in_HSE06": {"electron": {"density_of_states": 0.32, "harmonic_mean": 0.26}, "hole": {"density_of_states": 0.57, "harmonic_mean": 0.22}}}, "notes_on_the_results": {"notes_with_values_in_HSE06_unless_they_name_another_method": ["F_i–O_i(0) is never the lowest charge (a negative U), by at least 0.32 eV: +1 and -1 are equal at 0.74 eV from the valence band's edge."]}, "run_times": ["HSE06 relaxation and search for lower electronic states in our DFT code, 3 runs (218 atoms): 47 to 63 s each on one H100.", "HSE06 in our DFT code: both charges' relaxations, the points of both curves, and the searches for lower electronic states (218 atoms): 645 s on one H100.", "HSE06 relaxation of the perfect supercell, and band edges in the primitive cell, in our DFT code (216 atoms): 22 s on one H200.", "HSE06 electron–phonon couplings with the band edges in our DFT code (218 atoms): 467 s on one H100.", "DD-r²SCAN in our DFT code: both charges' relaxations, the points of both curves, and the searches for lower electronic states (218 atoms): 1,140 s on one H100.", "DD-r²SCAN relaxation of the perfect supercell, and band edges in the primitive cell, in our DFT code (216 atoms): 26 s on one H200.", "HISS in our DFT code: both charges' relaxations, the points of both curves, and the searches for lower electronic states (218 atoms): 692 s on one H100.", "HISS relaxation of the perfect supercell, and band edges in the primitive cell, in our DFT code (216 atoms): 36 s on one H200.", "r²SCAN in our DFT code: both charges' relaxations, the points of both curves, and the searches for lower electronic states (218 atoms): 6,074 s on 32 vCPUs (Intel Xeon 6975P-C).", "r²SCAN relaxation of the perfect supercell, and band edges in the primitive cell, in our DFT code (216 atoms): 57 s on 32 vCPUs (AMD EPYC)."]}